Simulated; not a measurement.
{"formula": "Mg9Fe3Al8Si12O48", "space_group": "P1", "property": "orbital make-up of the electronic states", "method": {"name": "r²SCAN+U (U = 2.5 eV on Fe), with Löwdin's projections of the states", "program": "our DFT code", "known_error": "In our tests on eleven compounds of Cr to Ni, VASP's U, which acts on other orbitals than our DFT code's, gave the d states 1 to 9 points more of the valence edge, in one made the lowest empty state another band's, and moved the d states' centre up by up to 0.4 eV and the anion's p down by up to 0.6 in the five where those were compared, while another choice of orbitals often changes a share by 10 to 60% of itself."}, "notes": ["Our DFT code projects the states on free atoms' orbitals, made orthogonal by Löwdin's method, and our own script averages over energy, so counts and shares are approximate.", "A shell's centre is the mean energy of the middle 80% of its filled states, over all its element's atoms, and its marks are the means around their 10% and 90% points. Its count includes its share of the bonds, so a formally empty shell has one too.", "What a shell has below the lowest energy that is counted, as in the 2s bands of N, O and F, is left out, so its count can be short.", "Energies are from the valence-band top, and states are counted down to −12 eV. A shell may have gaps between its marks, so its centre is a mean and needn't be a level. Weight in a distant band can pull a mark far out, and the centre too.", "The U lowers the filled states of the shell that it acts on and raises the empty ones, so these figures depend on its size.", "The shares of the highest filled and the lowest empty state are means over any states that are degenerate with them. Those within 0.3 eV can differ, since a flatter band nearby can outweigh that state.", "The rest of the states lies in shells that aren't named, such as most elements' outer s, or in no orbital, as between the atoms. Most metals' empty p shells aren't projected on, so their neighbours' counts and shares take in part of that weight.", "The remaining notes are on the crystal's structure and ground state.", "In our tests on oxides, the gap in r²SCAN with a U missed measured ones by 0.5 eV on average, and was about as often too wide as too narrow.", "r²SCAN+U can choose the wrong magnetic order, or give one to a crystal that really has none.", "With a U, an order of the d orbitals can distort a crystal far more than it really does."], "caution": "The crystal's structure or ground state is in some doubt; see the notes after the results.", "structure": {"cell": {"a": 9.932, "b": 9.934, "c": 9.935, "alpha": 109.48, "beta": 109.35, "gamma": 109.57}, "sites": [["Mg", "1a", 0, 0, 0], ["Mg", "1a", 0.0002, 0.3753, 0.1252], ["Mg", "1a", 0.2491, 0.1229, 0.6211], ["Mg", "1a", 0.3752, 0.3754, 0.2494], ["Mg", "1a", 0.4994, 0.8735, 0.1225], ["Mg", "1a", 0.75, 0.5, 0.2496], ["Mg", "1a", 0.7505, 0.6253, 0.625], ["Mg", "1a", 0.8751, 0.1253, 0.5003], ["Mg", "1a", 0.875, 0.6257, 0.9999], ["Fe", "1a", 0.2492, 0.4979, 0.7485], ["Fe", "1a", 0.3751, 0.8765, 0.7483], ["Fe", "1a", 0.5018, 0.0009, 0.499], ["Al", "1a", 0.1243, 0.2496, 0.3739], ["Al", "1a", 0.1243, 0.7502, 0.3739], ["Al", "1a", 0.1254, 0.7508, 0.8749], ["Al", "1a", 0.1256, 0.2502, 0.8754], ["Al", "1a", 0.625, 0.2506, 0.3749], ["Al", "1a", 0.6253, 0.7502, 0.8755], ["Al", "1a", 0.6256, 0.2508, 0.8756], ["Al", "1a", 0.6259, 0.7502, 0.3752], ["Si", "1a", 0.0005, 0.8761, 0.6255], ["Si", "1a", 0.2479, 0.9998, 0.2487], ["Si", "1a", 0.2499, 0.6251, 0.1247], ["Si", "1a", 0.3753, 0.1262, 0.0019], ["Si", "1a", 0.3751, 0.623, 0.4987], ["Si", "1a", 0.5006, 0.3755, 0.6255], ["Si", "1a", 0.5023, 0.5015, 0.002], ["Si", "1a", 0.7499, 0.1257, 0.1252], ["Si", "1a", 0.7514, 0.0002, 0.7518], ["Si", "1a", 0.8754, 0.3757, 0.7501], ["Si", "1a", 0.875, 0.8756, 0.2501], ["Si", "1a", 0.999, 0.5013, 0.4986], ["O", "1a", 0.0041, 0.5467, 0.356], ["O", "1a", 0.0061, 0.8353, 0.7731], ["O", "1a", 0.0214, 0.0647, 0.3922], ["O", "1a", 0.021, 0.3317, 0.7547], ["O", "1a", 0.0405, 0.3541, 0.4934], ["O", "1a", 0.0431, 0.065, 0.6721], ["O", "1a", 0.1062, 0.852, 0.0605], ["O", "1a", 0.108, 0.6306, 0.1714], ["O", "1a", 0.1406, 0.6501, 0.6864], ["O", "1a", 0.1412, 0.8711, 0.5763], ["O", "1a", 0.2067, 0.1466, 0.2527], ["O", "1a", 0.2081, 0.4365, 0.0784], ["O", "1a", 0.2284, 0.1679, 0.9962], ["O", "1a", 0.2278, 0.435, 0.3563], ["O", "1a", 0.2415, 0.9544, 0.3911], ["O", "1a", 0.2443, 0.6667, 0.9775], ["O", "1a", 0.3105, 0.3304, 0.576], ["O", "1a", 0.3136, 0.3546, 0.8604], ["O", "1a", 0.3272, 0.7641, 0.4927], ["O", "1a", 0.3297, 0.9385, 0.9633], ["O", "1a", 0.4223, 0.1318, 0.8602], ["O", "1a", 0.4217, 0.6623, 0.6866], ["O", "1a", 0.4371, 0.0477, 0.2915], ["O", "1a", 0.4395, 0.7662, 0.2701], ["O", "1a", 0.5055, 0.2338, 0.6728], ["O", "1a", 0.5092, 0.6508, 0.9638], ["O", "1a", 0.5222, 0.2688, 0.19], ["O", "1a", 0.5224, 0.6292, 0.4574], ["O", "1a", 0.5426, 0.3712, 0.479], ["O", "1a", 0.5434, 0.5467, 0.1901], ["O", "1a", 0.6087, 0.9366, 0.9783], ["O", "1a", 0.6105, 0.0479, 0.7585], ["O", "1a", 0.6427, 0.5638, 0.7733], ["O", "1a", 0.6437, 0.4545, 0.996], ["O", "1a", 0.7071, 0.1296, 0.2713], ["O", "1a", 0.71, 0.9535, 0.5632], ["O", "1a", 0.7291, 0.8716, 0.2934], ["O", "1a", 0.7296, 0.2344, 0.5608], ["O", "1a", 0.7453, 0.2682, 0.0792], ["O", "1a", 0.7454, 0.852, 0.7916], ["O", "1a", 0.8105, 0.4544, 0.4572], ["O", "1a", 0.812, 0.7336, 0.4792], ["O", "1a", 0.8291, 0.3709, 0.8924], ["O", "1a", 0.8295, 0.8348, 0.0618], ["O", "1a", 0.9205, 0.7327, 0.254], ["O", "1a", 0.9216, 0.5641, 0.7908], ["O", "1a", 0.9385, 0.1676, 0.1715], ["O", "1a", 0.9398, 0.147, 0.8936]], "relaxed_in": "r²SCAN+U (U = 2.5 eV on Fe)", "starting_structure": "a calculated one from the Materials Project"}, "values": {"filled_shells": {"Fe 3d": {"electrons_per_atom": 6.2, "centre_eV": -3.22, "lower_mark_eV": -5.7, "upper_mark_eV": -0.2}, "Al 3p": {"electrons_per_atom": 0.7, "centre_eV": -6.08, "lower_mark_eV": -8.2, "upper_mark_eV": -3.8}, "Si 3p": {"electrons_per_atom": 0.9, "centre_eV": -5.9, "lower_mark_eV": -7.4, "upper_mark_eV": -3.7}, "O 2p": {"electrons_per_atom": 5.2, "centre_eV": -4.23, "lower_mark_eV": -7.3, "upper_mark_eV": -2.1}}, "shares_within_0.3_eV_of_the_valence_band_top_percent": {"Fe 3d": 93, "O 2p": 6, "the rest": 1}, "shares_within_0.3_eV_of_the_conduction_band_bottom_percent": {"Fe 3d": 94, "O 2p": 4, "the rest": 2}, "shares_of_the_highest_filled_state_percent": {"Fe 3d": 93, "O 2p": 6, "the rest": 1}, "shares_of_the_lowest_empty_state_percent": {"Fe 3d": 94, "O 2p": 4, "the rest": 2}, "other_spins_edge_below_the_valence_band_top_eV": 0.02, "other_spins_edge_above_the_conduction_band_bottom_eV": 0.04, "top_and_bottom_have_opposite_spins": true}, "ground_state": {"method": "r²SCAN+U", "program": "our DFT code", "energy_above_hull_meV_per_atom": 16, "magnetic_order": "ferrimagnetic", "kind_of_order_is_decided_in_this_method": false}, "notes_on_the_results": {"notes": ["The remaining notes are on the crystal's structure and ground state.", "The crystal's structure is within 0.1 Å of space group C2.", "The crystal's relaxation began in space group C2 with 80 atoms in the primitive cell, and didn't keep that symmetry.", "The magnetic order is undecided, since the lowest states are too close to rank with confidence.", "The electrons with a U may settle in several states, and this is the lowest that a search found in this cell."]}, "run_times": {"this_property": ["Our DFT code, r²SCAN+U single point with density of states (80 atoms, 3×3×3 k-mesh, 7×7×7 k-mesh for the density of states, spin-polarised): 28 min on 16 vCPUs (AMD EPYC)."]}}